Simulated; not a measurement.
{"formula": "C8H18BrLiN2O4", "space_group": "Fdd2", "property": "band gap", "method": {"name": "HSE06, without phonons or spin–orbit coupling, but for the values that name the coupling", "program": "dft"}, "notes": ["HSE06's band edges were sought on its k-mesh, at points where the ground state's bands lie at or near their edges, and where its own levels pointed to a narrower gap. So a place that symmetry doesn't fix is usually taken from those bands, and is only rough.", "The change that spin–orbit coupling makes to the gap is from HSE06 made self-consistent with it.", "Coordinates of k are in the reciprocal axes of the conventional cell."], "structure": {"cell": {"a": 14.186, "b": 14.751, "c": 12.225}, "sites": [["Li", "8a", 0, 0, 0.001], ["C", "16b", 0.0208, 0.1995, 0.3859], ["C", "16b", 0.0753, 0.2493, 0.041], ["C", "16b", 0.0966, 0.2369, 0.5613], ["C", "16b", 0.1008, 0.1645, 0.1046], ["O", "16b", 0.0555, 0.0931, 0.0894], ["O", "16b", 0.079, 0.4229, 0.417], ["N", "16b", 0.0176, 0.2577, 0.4853], ["H", "16b", 0.0099, 0.1295, 0.4112], ["H", "16b", 0.0296, 0.325, 0.4603], ["H", "16b", 0.0355, 0.2785, 0.8312], ["H", "16b", 0.0752, 0.3097, 0.0925], ["H", "16b", 0.0892, 0.2081, 0.3475], ["H", "16b", 0.0902, 0.1665, 0.5871], ["H", "16b", 0.0922, 0.2822, 0.6313], ["H", "16b", 0.0877, 0.4985, 0.7674], ["H", "16b", 0.12, 0.0079, 0.7284], ["Br", "8a", 0, 0, 0.5676]], "relaxed_in": "r²SCAN+rVV10", "starting_structure": "a measured one from the Crystallography Open Database"}, "values": {"band_gap_eV": 5.88, "gap_type": "direct", "valence_top_at": "near k = (0.17, 0, 0)", "conduction_bottom_at": "near k = (0.17, 0, 0)", "least_direct_gap_eV": 5.88, "band_gap_with_spin_orbit_eV": 5.74, "least_direct_gap_with_spin_orbit_eV": 5.74}, "ground_state": {"method": "r²SCAN+rVV10", "program": "dft", "energy_above_hull_meV_per_atom": 120, "band_gap_eV": 4.93, "magnetic_order": "none"}, "notes_on_the_results": {"on_the_method": {"known_error": "In our tests on crystals other than halides to which it gave 4 to 6 eV, HSE06 missed 14 measured band gaps by 0.4 eV on average, nearly always too narrow, and 28 edges of absorption by as much, either way."}}, "run_times": {"this_property": ["HSE06 single point with band energies (68 atoms, 2×2×2 k-mesh, bands at 1 k-point): 36 s on 16 vCPUs (AMD EPYC).", "r²SCAN+SOC single point with band energies (68 atoms, 16 k-points, with a search for the band edges over many further k-points): 63 s on 16 vCPUs (AMD EPYC).", "HSE06+SOC single point with band energies (68 atoms, 2×2×2 k-mesh, bands at 2 k-points): 3.6 min on 32 vCPUs (AMD EPYC).", "r²SCAN single point (68 atoms, 16 k-points): 29 s on 4 vCPUs (AMD EPYC).", "r²SCAN single point (68 atoms, 4×4×4 k-mesh): 19 s on 16 vCPUs (AMD EPYC).", "r²SCAN single point with band energies, 2 runs (68 atoms, 16 k-points): 19 s (bands at 12 k-points) and 39 s (bands at 49 k-points) on 16 vCPUs (AMD EPYC).", "Together these used 2.7 vCPU-hours."]}}